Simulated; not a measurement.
{"material": "amorphous SiO₂/largely crystalline HfO₂ with an oxide layer of 75% Ga and 25% Ba", "family": "dipole layers between amorphous silica and largely crystalline hafnia", "design": {"dopant": "Ga", "codopant": "Ba", "share": 25}, "added_cations_1e14_per_cm2": {"Ba": 1.81, "Ga": 5.44}, "method": "Learned potentials made this structure. NEP89 quenched the two films, and PET-MAD relaxed them, and then, with every mass set to 25 u, melted the middle of the stack at 5000 K, held it at 3200 K for 4.5 ps, cooled it to 1400 K in 9 ps and then to 100 K, and relaxed it. r²SCAN at 500 eV (PAW, Γ point, dipole correction) then relaxed it for up to 12 steps, towards 0.12 eV/Å. Atoms tagged 0 stayed where the potentials put them, and those tagged 2 moved as one body. The undoped stacks' and crystalline oxides' values were calculated beforehand in the DFT code, with the same PAW files. A threshold shift is the vacuum step of a blank, which is the same stack with a layer of HfO₂, less this stack's.", "check_against_measurements": "This method missed its check: for six elements, differences between mean shifts were 0.32 V off, where 0.25 was allowed and predicting no change gives 0.44. That supports a large change's direction, and not its size. The other quantities are unchecked. No measured shift was compared for Ba. No measured shift was compared for Ga.", "limits": "There is no silicon channel, gate metal or fixed charge, and the layer was put at the interface by hand. The potentials have no explicit long-range electrostatics. PET-MAD's energies favour large dipoles more than r²SCAN's do, so it probably exaggerates differences between layers. The slab's free faces can set its gap. The melt's height is fixed by an assumed volume for each oxide, which the added thickness mostly repeats.", "note": "This is one small glass. Its step scatters from glass to glass by 0.6 to 1.2 V, depending on the layer, so only the mean of many is a prediction. A state's shares are as the DFT code divides it among the atoms, and another division would give other shares.", "zero_of_the_shifts": "The blank only adds HfO₂ to HfO₂, which should shift nothing, yet its vacuum step lies 0.26 ± 0.05 V from that of the stack with no layer, for an unknown cause. So the zero of these shifts is unsure by about that much, and those from the blank were mostly more negative than the measured ones.", "threshold_shift_of_all_cells_V": {"mean": -0.39, "standard_error": 0.079, "cells": 128, "mean_from_the_stack_with_no_layer": -0.126}, "r2SCAN": {"vacuum_step_hafnia_less_silica_eV": -0.751, "slab_gap_eV": 3.005, "highest_filled_state_shares": {"O": 0.89, "Si": 0.0, "Hf": 0.0, "Ba": 0.07, "Ga": 0.03}, "lowest_empty_state_shares": {"O": 0.58, "Si": 0.07, "Hf": 0.15, "Ba": 0.01, "Ga": 0.18}, "threshold_shift_V": -1.04, "largest_force_left_eV_per_angstrom": 0.117, "dopants": {"Ba": {"effective_coordination_number": 4.17, "oxygen_bond_angstrom": 2.604, "share_of_its_oxygens_on_Si": 0.73, "share_of_its_oxygens_on_Hf": 0.18}, "Ga": {"effective_coordination_number": 4.07, "oxygen_bond_angstrom": 1.87, "share_of_its_oxygens_on_Si": 0.33, "share_of_its_oxygens_on_Hf": 0.57}}, "Si_O_Si_bridges": 43, "oxygens_on_one_Si": 10, "O_O_bonds": 0}, "structure_from_the_learned_potentials": {"cell_angstrom": [10.5, 10.5, 29.0], "elements": "O O Si O Si O Si O O O O Si O Si O O Si O O O O O O Si O O O O Si O O O Si Si Si O O Si O O Si O Si O O Si Si O O Si O Si Si O Si Si O O O O O O O O O O O Si O O Si Si Hf O O Hf O Hf Hf O O O O O O Hf O Hf O O O O O Hf Hf O Hf Hf O O Hf Hf O O Hf Hf Hf O O Hf O Hf O O O O O O Hf Hf O O O Hf O Hf O O O O O O O O O O O O Hf O O O Hf Hf O O O Ba O O O Ga Ba Ga O Ga O Ga O O O Ga Ga", "tags": "1110001100010010101011111100111101111010010011000101000010111001101101012222221122122222112122221221112112112121112222121212112111211111211211211111111111111111111", "positions_angstrom": [[10.421, 3.913, 11.459], [3.558, 5.931, 9.676], [4.874, 6.334, 10.511], [10.055, 2.446, 9.088], [4.059, 4.326, 6.138], [10.076, 6.903, 7.93], [3.589, 7.426, 13.037], [1.431, 0.57, 13.686], [9.13, 8.247, 6.052], [6.52, 6.773, 7.893], [8.006, 0.011, 5.984], [7.039, 3.127, 13.202], [5.602, 4.932, 6.073], [1.937, 6.441, 5.831], [1.361, 7.687, 9.865], [5.473, 0.71, 6.721], [9.072, 4.783, 11.552], [7.048, 4.171, 8.125], [7.548, 8.095, 12.256], [9.766, 10.467, 7.837], [8.688, 0.648, 10.364], [5.484, 7.809, 9.97], [6.751, 2.574, 10.291], [3.931, 3.166, 12.202], [5.988, 5.187, 10.326], [9.417, 6.338, 11.791], [3.003, 5.303, 5.292], [2.064, 6.485, 7.456], [1.223, 8.438, 11.308], [8.02, 4.333, 12.69], [3.808, 3.539, 10.556], [4.467, 6.438, 12.059], [3.913, 1.186, 6.565], [8.772, 7.779, 11.314], [6.997, 4.076, 9.719], [7.687, 1.764, 12.577], [6.226, 0.062, 11.176], [9.46, 9.825, 6.347], [8.452, 4.625, 10.092], [7.665, 1.368, 8.178], [1.809, 9.397, 6.088], [8.176, 7.829, 9.782], [6.841, 5.403, 7.07], [6.835, 9.361, 8.097], [10.132, 8.679, 11.513], [0.567, 3.019, 10.249], [6.793, 7.977, 8.952], [0.389, 10.054, 5.563], [3.007, 0.001, 5.855], [7.339, 1.238, 11.087], [3.948, 2.685, 5.846], [3.152, 4.402, 9.247], [1.074, 7.456, 8.291], [0.328, 6.162, 5.526], [9.141, 1.09, 8.853], [9.542, 6.713, 6.404], [0.874, 0.31, 16.366], [3.537, 4.511, 7.619], [3.082, 4.018, 13.282], [7.625, 10.453, 16.267], [1.594, 3.97, 9.413], [3.166, 1.264, 8.01], [1.465, 8.93, 7.651], [1.963, 9.912, 11.353], [3.282, 6.807, 17.633], [2.218, 7.992, 5.326], [2.035, 7.554, 12.415], [0.942, 10.077, 14.953], [8.254, 5.712, 6.29], [5.501, 3.242, 12.66], [6.946, 0.243, 7.227], [1.937, 0.858, 12.199], [9.822, 8.836, 23.27], [2.819, 2.339, 21.701], [8.068, 4.743, 23.697], [8.071, 0.929, 22.182], [9.817, 2.341, 21.698], [4.57, 0.929, 22.185], [5.782, 2.861, 16.194], [9.742, 1.504, 18.117], [2.819, 7.587, 21.685], [1.07, 9.981, 23.702], [7.957, 1.248, 20.013], [8.074, 9.985, 23.703], [9.821, 5.06, 21.882], [6.321, 8.838, 23.274], [6.319, 10.314, 21.893], [1.072, 6.175, 22.165], [4.671, 1.16, 20.088], [7.897, 3.847, 19.937], [4.567, 9.985, 23.708], [2.655, 9.268, 17.946], [9.826, 7.587, 21.682], [2.821, 3.592, 23.283], [6.32, 3.596, 23.278], [8.068, 2.299, 23.654], [2.724, 2.708, 19.594], [9.819, 3.594, 23.28], [9.822, 10.314, 21.886], [6.359, 6.375, 18.128], [4.475, 10.426, 18.415], [4.585, 5.162, 18.202], [4.572, 2.297, 23.658], [4.589, 3.734, 19.747], [6.182, 7.721, 19.598], [1.071, 0.928, 22.18], [9.676, 2.808, 19.603], [1.187, 6.365, 19.944], [1.07, 7.539, 23.641], [10.074, 7.701, 19.452], [1.071, 4.737, 23.698], [0.966, 5.145, 17.919], [1.966, 8.789, 15.108], [6.657, 9.443, 18.802], [6.32, 5.061, 21.877], [8.073, 7.545, 23.636], [6.316, 2.34, 21.698], [2.822, 5.058, 21.884], [2.76, 7.787, 19.492], [8.071, 6.178, 22.163], [4.486, 4.393, 16.097], [4.572, 4.742, 23.699], [8.175, 6.734, 19.878], [2.82, 8.836, 23.273], [1.042, 1.257, 20.057], [8.101, 0.212, 18.181], [1.066, 2.294, 23.655], [6.377, 3.92, 17.898], [7.108, 3.155, 14.797], [4.884, 1.337, 15.423], [6.322, 7.59, 21.684], [10.019, 9.482, 14.46], [9.501, 4.482, 18.069], [2.87, 1.252, 18.226], [1.504, 5.006, 15.926], [2.8, 4.213, 18.166], [4.574, 7.544, 23.636], [8.319, 7.44, 15.541], [6.252, 2.585, 19.619], [2.82, 10.312, 21.889], [0.166, 6.968, 17.707], [4.431, 8.922, 19.766], [4.571, 6.176, 22.163], [0.983, 0.072, 18.363], [3.514, 6.738, 14.522], [6.777, 9.76, 14.089], [1.122, 8.982, 19.835], [10.395, 6.721, 14.698], [4.486, 6.405, 19.976], [6.078, 1.404, 17.879], [4.802, 9.246, 16.594], [6.138, 9.216, 12.499], [4.017, 10.438, 9.736], [5.841, 10.319, 15.528], [4.376, 8.836, 12.886], [3.212, 8.245, 16.348], [3.428, 1.558, 12.189], [7.832, 5.194, 18.575], [1.143, 1.775, 11.112], [0.933, 3.739, 19.586], [9.571, 9.414, 18.476], [3.079, 4.901, 14.946], [8.31, 9.13, 15.073]]}, "structure_after_r2SCAN": {"cell_angstrom": [10.5, 10.5, 29.0], "elements": "O O Si O Si O Si O O O O Si O Si O O Si O O O O O O Si O O O O Si O O O Si Si Si O O Si O O Si O Si O O Si Si O O Si O Si Si O Si Si O O O O O O O O O O O Si O O Si Si Hf O O Hf O Hf Hf O O O O O O Hf O Hf O O O O O Hf Hf O Hf Hf O O Hf Hf O O Hf Hf Hf O O Hf O Hf O O O O O O Hf Hf O O O Hf O Hf O O O O O O O O O O O O Hf O O O Hf Hf O O O Ba O O O Ga Ba Ga O Ga O Ga O O O Ga Ga", "tags": "1110001100010010101011111100111101111010010011000101000010111001101101012222221122122222112122221221112112112121112222121212112111211111211211211111111111111111111", "positions_angstrom": [[10.43, 3.958, 11.404], [3.589, 5.984, 9.627], [4.888, 6.36, 10.498], [10.055, 2.446, 9.088], [4.059, 4.326, 6.138], [10.076, 6.903, 7.93], [3.554, 7.54, 12.921], [1.331, 0.789, 13.534], [9.13, 8.247, 6.052], [6.52, 6.773, 7.893], [8.006, 0.011, 5.984], [7.048, 3.242, 13.126], [5.602, 4.932, 6.073], [1.937, 6.441, 5.831], [1.35, 7.711, 9.851], [5.473, 0.71, 6.721], [9.111, 4.868, 11.479], [7.048, 4.171, 8.125], [7.549, 8.128, 12.228], [9.766, 10.467, 7.837], [8.723, 0.67, 10.376], [5.495, 7.842, 9.97], [6.848, 2.644, 10.288], [3.937, 3.236, 12.154], [6.024, 5.238, 10.332], [9.467, 6.417, 11.746], [3.003, 5.303, 5.292], [2.064, 6.485, 7.456], [1.199, 8.529, 11.252], [8.009, 4.433, 12.561], [3.816, 3.59, 10.503], [4.439, 6.483, 12.025], [3.913, 1.186, 6.565], [8.778, 7.839, 11.28], [7.046, 4.142, 9.717], [7.697, 1.845, 12.577], [6.265, 0.13, 11.101], [9.46, 9.825, 6.347], [8.502, 4.751, 10.007], [7.665, 1.368, 8.178], [1.809, 9.397, 6.088], [8.188, 7.852, 9.754], [6.841, 5.403, 7.07], [6.835, 9.361, 8.097], [10.112, 8.774, 11.45], [0.579, 3.092, 10.181], [6.793, 7.977, 8.952], [0.389, 10.054, 5.563], [3.007, 0.001, 5.855], [7.384, 1.298, 11.087], [3.948, 2.685, 5.846], [3.153, 4.452, 9.229], [1.074, 7.456, 8.291], [0.328, 6.162, 5.526], [9.141, 1.09, 8.853], [9.542, 6.713, 6.404], [0.724, 0.615, 16.145], [3.537, 4.511, 7.619], [3.059, 4.112, 13.185], [7.515, 10.838, 16.028], [1.578, 4.075, 9.355], [3.166, 1.264, 8.01], [1.465, 8.93, 7.651], [1.946, 9.992, 11.282], [3.186, 7.179, 17.413], [2.218, 7.992, 5.326], [1.998, 7.63, 12.337], [0.802, 10.318, 14.775], [8.254, 5.712, 6.29], [5.51, 3.34, 12.585], [6.946, 0.243, 7.227], [1.959, 0.962, 12.094], [9.716, 9.264, 23.011], [2.712, 2.767, 21.442], [7.961, 5.171, 23.438], [7.964, 1.357, 21.922], [9.71, 2.769, 21.439], [4.463, 1.357, 21.926], [5.684, 3.166, 15.998], [9.64, 1.907, 17.872], [2.712, 8.015, 21.426], [0.964, 10.409, 23.443], [7.851, 1.66, 19.749], [7.967, 10.413, 23.444], [9.714, 5.488, 21.623], [6.214, 9.266, 23.015], [6.212, 10.742, 21.633], [0.966, 6.603, 21.906], [4.544, 1.577, 19.824], [7.794, 4.266, 19.701], [4.46, 10.413, 23.448], [2.549, 9.654, 17.708], [9.719, 8.015, 21.423], [2.714, 4.02, 23.024], [6.213, 4.024, 23.019], [7.962, 2.727, 23.395], [2.634, 3.092, 19.346], [9.712, 4.021, 23.021], [9.715, 10.742, 21.627], [6.253, 6.758, 17.889], [4.358, 10.823, 18.17], [4.499, 5.538, 17.974], [4.465, 2.725, 23.399], [4.508, 4.139, 19.508], [6.077, 8.123, 19.346], [0.964, 1.356, 21.921], [9.567, 3.22, 19.355], [1.084, 6.77, 19.701], [0.964, 7.967, 23.381], [9.967, 8.096, 19.186], [0.964, 5.165, 23.439], [0.881, 5.52, 17.712], [1.835, 9.042, 14.923], [6.58, 9.838, 18.576], [6.214, 5.489, 21.618], [7.967, 7.973, 23.377], [6.209, 2.768, 21.439], [2.716, 5.486, 21.625], [2.656, 8.182, 19.258], [7.964, 6.606, 21.904], [4.383, 4.678, 15.915], [4.465, 5.17, 23.44], [8.077, 7.139, 19.622], [2.714, 9.264, 23.014], [0.947, 1.667, 19.804], [8.01, 0.608, 17.935], [0.96, 2.722, 23.396], [6.304, 4.294, 17.66], [7.122, 3.389, 14.713], [4.804, 1.677, 15.131], [6.216, 8.018, 21.425], [9.884, 9.723, 14.281], [9.404, 4.896, 17.837], [2.762, 1.65, 17.954], [1.382, 5.269, 15.727], [2.706, 4.611, 17.966], [4.467, 7.972, 23.377], [8.205, 7.746, 15.546], [6.16, 2.985, 19.376], [2.714, 10.74, 21.63], [0.126, 7.365, 17.458], [4.331, 9.324, 19.507], [4.464, 6.604, 21.904], [0.875, 0.455, 18.137], [3.455, 6.945, 14.421], [6.668, 9.911, 13.938], [1.007, 9.38, 19.585], [10.231, 6.979, 14.614], [4.383, 6.814, 19.726], [5.954, 1.778, 17.634], [4.687, 9.616, 16.368], [6.122, 9.249, 12.376], [4.049, 10.461, 9.738], [5.739, 10.655, 15.287], [4.331, 8.936, 12.646], [3.112, 8.59, 16.15], [3.464, 1.621, 12.139], [7.727, 5.595, 18.315], [1.234, 1.867, 10.976], [0.83, 4.132, 19.353], [9.459, 9.802, 18.228], [2.961, 5.107, 14.793], [8.2, 9.4, 14.977]]}, "run_times": ["melt and quench of 2 cells with the learned potential PET-MAD, 64 runs (163 atoms): 2,168 to 7,586 s each on 4 vCPUs (AMD EPYC, Intel Xeon).", "r²SCAN relaxation, 128 runs (163 atoms): 116 to 710 s each on 16 vCPUs (AMD EPYC, Intel Xeon).", "HSE06 single point, 4 runs (163 atoms): 454 to 679 s each on 16 vCPUs (AMD EPYC)."]}